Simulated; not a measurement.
{"formula": "C3H3F3NNaO3S", "space_group": "Pnma", "property": "refractive index and optical absorption", "method": {"name": "r²SCAN+rVV10 by independent particles, moved to HSE06's gap, without excitons, local fields, phonons or spin–orbit coupling", "program": "dft", "known_error": "In our tests on 54 crystals with direct gaps over 1.2 eV, it missed the refractive index measured below the gap by 3% on average, while Abbe numbers were about a quarter too high, and absorption near the edge was often only half the measured."}, "notes": ["Local fields would lower the index and the absorption most for light polarised perpendicular to its layers. In our tests on four layered semiconductors, that index less the one within the layers was 0.2 to 0.6 too high, so a large birefringence may be half the real one, and a small one many times too small or of the wrong sign.", "The onsets share the error of HSE06's gap. In our tests on 19 crystals other than halides to which it gave over 6 eV, HSE06 missed the measured gap, mostly an edge of absorption, by 0.65 eV on average, and was usually too narrow.", "Coordinates of k are in the reciprocal axes of the conventional cell.", "The remaining notes are on the crystal's structure and ground state.", "The gap in r²SCAN+rVV10 is typically 20 to 30% too narrow, by our tests."], "caution": "Some of these results are doubtful; see the notes after them.", "structure": {"cell": {"a": 19.853, "b": 7.503, "c": 4.81}, "sites": [["Na", "4a", 0, 0, 0], ["C", "4c", 0.1157, 0.25, 0.3592], ["C", "4c", 0.1674, 0.25, 0.5695], ["C", "4c", 0.3328, 0.25, 0.8653], ["O", "4c", 0.4606, 0.25, 0.7554], ["O", "8d", 0.0776, 0.5866, 0.6653], ["N", "4c", 0.0749, 0.25, 0.1881], ["H", "4c", 0.2166, 0.25, 0.4703], ["H", "8d", 0.1617, 0.1314, 0.6983], ["S", "4c", 0.4195, 0.25, 0.0056], ["F", "4c", 0.2873, 0.25, 0.0716], ["F", "8d", 0.1781, 0.6055, 0.2084]], "relaxed_in": "r²SCAN+rVV10", "starting_structure": "a measured one from the Crystallography Open Database"}, "values": {"refractive_index_at_long_wavelengths": 1.49, "electronic_permittivity": 2.23, "refractive_index_at_589_nm": 1.5, "refractive_index_at_589_nm_by_polarisation": {"along a": 1.51, "along b": 1.48, "along c": 1.52}, "birefringence_at_long_wavelengths": 0.044, "birefringence_at_589_nm": 0.047, "abbe_number": 73, "onset_of_direct_absorption_at_1_per_μm_eV": 7.99, "onset_above_band_gap_eV": 0.23, "onset_of_direct_absorption_at_10_per_μm_eV": 9.11, "direct_absorption_at_589_nm_per_μm": 0, "efficiency_of_an_ideal_solar_cell_0.5_μm_thick_by_direct_absorption_percent": 0.0}, "ground_state": {"method": "r²SCAN+rVV10", "program": "dft", "energy_above_hull_meV_per_atom": 282, "magnetic_order": "none"}, "notes_on_the_results": {"notes": ["Every transition is moved up by 1.40 eV, which makes the least direct gap 7.99 eV, as in HSE06. The band gap in HSE06 is 7.76 eV, and without phonons nothing is absorbed between the two.", "The transition across r²SCAN+rVV10's least direct gap, at the zone-boundary point k = (0, 0, 0.5), is weak: its Kane energy 2|p|²/m is 0.16 eV, as a mean over polarisations (0.04 along a, 0.00 along b and 0.43 along c). Several states lie at each end, and the Kane energy is summed over those at one end. The first transition at that point whose mean Kane energy is 1 eV or more lies 1.21 eV higher.", "Some polarisation reaches 1 per μm at 7.99 eV, but from 8.35 to 8.71 eV none does, and only at 8.79 eV do they all. By axis, it is first reached at 8.71 eV along a, 8.05 eV along b and 7.99 eV along c. In between, the strongest absorption falls back to 0.09 per μm, at 8.40 eV.", "Up to 15 eV, the mean ε₂, smoothed by 0.1 eV, has peaks of 6.7 at 9.7 eV, 2.7 at 11.0 eV and 2.7 at 14.2 eV.", "A weaker band lies below the main absorption, and the onset at 1 per μm may be either's.", "The remaining notes are on the crystal's structure and ground state.", "Its volume ends 5% smaller than in the measured structure from which it began. The calculation leaves out thermal and zero-point expansion."]}, "run_times": {"this_property": ["HSE06 single point with band energies (60 atoms, 12 k-points, bands at 8 k-points): 36 s on 32 vCPUs (AMD EPYC).", "r²SCAN+rVV10 single point with independent-particle optics (60 atoms, 24 k-points, 12-point k-mesh for the optics, 331 bands, k·p interpolation between the k-points): 67 s on 16 vCPUs (Intel Xeon).", "r²SCAN+rVV10 single point with independent-particle optics (60 atoms, 24 k-points, 1 k-point for the optics, 123 empty bands): 41 s on 16 vCPUs (AMD EPYC).", "Together these used 48 vCPU-minutes."]}}